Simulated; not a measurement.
{"formula": "AcCoIrO6", "space_group": "P312", "property": "band gap and magnetic moments under pressure", "method": {"name": "r²SCAN+U (U = 2.3 eV on Co), from cells of slightly less and more volume with the shape and atoms relaxed, at 0 K", "program": "dft", "known_error": "In our tests of r²SCAN on nine mostly stiff crystals without moments, the gap's dE/d ln V was on average 1.0 eV from the measured one and its dE/dP 7 meV per GPa, though a soft crystal's error per GPa can be many times that, and those tests say nothing of a magnet's slopes."}, "notes": ["The slopes leave out spin–orbit coupling, which can change them.", "The remaining notes are on the crystal's structure and ground state.", "The magnetic orders were compared without spin–orbit coupling, which is strong on Ir, and can change which is lowest.", "r²SCAN+U can choose the wrong magnetic order, or give one to a crystal that really has none."], "caution": "The crystal's structure or ground state is in some doubt; see the notes after the results.", "structure": {"cell": {"a": 5.078, "c": 5.385}, "sites": [["Co", "1a", 0, 0, 0], ["Ac", "1d", "1/3", "2/3", 0.5], ["Ir", "1e", "2/3", "1/3", 0], ["O", "6l", 0.3295, 0.0401, 0.8027]], "relaxed_in": "r²SCAN+U (U = 2.3 eV on Co)", "starting_structure": "a calculated one from the Alexandria database"}, "values": {"gap_slope_with_pressure_meV_per_GPa": -15.6, "gap_slope_with_log_volume_eV": 2.27, "least_direct_gap_slope_with_log_volume_eV": 1.05, "log_moment_slope_with_log_volume": 0.31, "hydrostatic_bulk_modulus_GPa": 146}, "ground_state": {"method": "r²SCAN+U", "program": "dft", "energy_above_hull_meV_per_atom": 1, "band_gap_eV": 0.46, "band_gap_with_spin_orbit_eV": 0.42, "magnetic_order": "antiferromagnetic"}, "notes_on_the_results": {"notes": ["With 2% less and more volume (steps of 0.02 in ln V), and the shape and atoms relaxed, in the same magnetic order, the pressure changes by +3.04 and −2.79 GPa, which is a bulk modulus of 146 GPa. Each 1% of volume changes a by 0.27% and c by 0.47%.", "The r²SCAN+U gap changes by −48 meV when squeezed and by +43 meV when stretched, so dE/d ln V is 2.27 eV and dE/dP is −15.6 meV per GPa.", "The least direct gap changes by −23 meV when squeezed and by +19 meV when stretched, so its dE/d ln V is 1.05 eV and its dE/dP is −7.2 meV per GPa.", "The integral of the spin density's size, which is 0.33 μB per atom, changes by −0.62% when squeezed and by +0.61% when stretched, so d ln m/d ln V is 0.31.", "The remaining notes are on the crystal's structure and ground state.", "The crystal has moments on Ir, which has no U, and in our tests on such compounds the gap in r²SCAN+U was typically a third of HSE06's."]}, "run_times": {"this_property": ["r²SCAN+U relaxation in a fixed cell, 5 runs (18 atoms, 256 k-points, spin-polarised): from 41 s (2 steps) to 6.0 min (5 steps) on 16 vCPUs (Intel Xeon), summing to 12 min.", "r²SCAN+U single point with band energies, 3 runs (18 atoms, 256 k-points, spin-polarised): from 55 s to 2.3 min (both of those: bands at 31 k-points) on 16 vCPUs (Intel Xeon), summing to 4.1 min.", "Together these used 4.2 vCPU-hours."]}}